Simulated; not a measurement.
{"formula": "SiC", "crystal": "3C-SiC", "space_group": "F-43m", "property": "how much a point defect lowers the lattice thermal conductivity", "of": {"defect": "Ba on C's site", "site": "4c (0.25, 0.25, 0.25)", "charge": 4, "unpaired_electrons": 0, "guest's_distance_from_that_site_in_r²SCAN_Å": 0.0, "masses_amu": {"Ba": 137.3, "C": 12.0}, "1e20_per_cm3_as_percent_of_the_atoms": 0.1}, "series": ["Defects on C's site in 3C-SiC, at a charge of +4, as scatterers of heat", "Ba on C's site in 3C-SiC, at each charge, as a scatterer of heat", "Ba on C's site in different crystals, at a charge of +4, as a scatterer of heat"], "method": {"programs": "VASP 6.6.1 for the forces, phono3py 4.13 for three-phonon scattering and the Boltzmann equation, FourPhonon 1.3 for four-phonon scattering, and our own scripts for the sum over the three lowest branches, isotope scattering (by Tamura's formula), relaxations, force constants and T-matrix", "steps": ["The defect's spin and starting structure were taken from a separate search of ours in VASP, among several structures. By that search's energies in r²SCAN, set against HSE06's band edges, this is its stable charge for Fermi levels from 0 to 0.79 eV above the valence-band top, in a gap of 2.23 eV.", "It was relaxed in r²SCAN in supercells of 64 and 216 sites, and from r²SCAN's structure in HSE06 and in PBEsol in 64, each at that method's own lattice constants, in a uniform background charge. Since one k-point can distort a defect in the small supercell, r²SCAN relaxed it there with 4 symmetric ones, and the force that one alone then leaves was taken out of the other two methods' relaxations. Its distances and stretching constants are given for the large supercell in r²SCAN, and for the small one in the other two.", "In each of those, force constants were calculated for the guest and its first neighbours, and for any far-moved or spin-bearing atoms and their neighbours, by moves of ±0.02 Å, with symmetry used for equivalent atoms. HSE06 and PBEsol take the change from the small supercell to the large one from r²SCAN. Further out, to about 8 Å, the change in the force constants comes from the defect's strain and the pure crystal's third-order constants.", "Each phonon's rate of scattering is the T-matrix's, which holds to all orders for one defect in an endless crystal (after Mingo and others, 2010). It's averaged over the defect's orientations, multiplied by the concentration, and added to the phonon's other rates. A rate that is given for a frequency is a weighted mean over the phonons within about 12% of it, each scaled to it as the fourth power (or within about 20% and as the square, for the pure crystal's). So near a sharp resonance it can be far from the rate at that very frequency. Mass and bonds interfere, so their separate parts don't add up to the whole. A resonance here is a frequency at which one scattering channel's phase shift rises through an odd multiple of π/2, where that channel scatters as strongly as it can. It may be sharp or very broad, and is counted only if the shift goes on by at least 0.1π before it falls back. The shifts are found with the crystal's spectrum smoothed over about 0.2% of its highest frequency, so a resonance that needs a sharper feature of that spectrum, such as a flat band's edge, isn't counted. In 200 tests on coarser grids of frequencies and wavevectors, 96% gave the same result within 3%. In the others the lowest resonance moved by up to 60%, or was found on only one grid.", "The pure crystal was relaxed in each method, at 0 K and with no thermal expansion. HSE06's was relaxed in r²SCAN with the hybrid's change in the forces and stress added, as found in a supercell of 64 atoms.", "Its harmonic force constants come from moving each atom by ±0.02 Å, in r²SCAN in a supercell of 216 atoms. HSE06's and PBEsol's are those, plus the method's own difference from r²SCAN in 64 atoms. Each supercell has one k-point, away from Γ, and a cutoff of 420 eV. The dipoles' long-range part has VASP's Born charges in PBEsol, and the electronic permittivity in r²SCAN from our DFT code. It's multiplied by 1.02 in HSE06 and 0.92 in PBEsol, as fitted to their distant force constants.", "Its third- and fourth-order constants were fitted to the forces in small, randomly shaken supercells, in r²SCAN and in PBEsol. HSE06 has no fit of its own. It takes r²SCAN's, with the third order multiplied by 1.02, the ratio of the two methods' cubic forces in one shaken supercell.", "The conductivity is the lattice's alone, with three-phonon, four-phonon and natural isotope scattering, and is a mean over directions unless one is named. Relaxation times were summed over a mesh of 29,791 wavevectors, except in the three lowest branches, which our own script summed over 6,000 distinct ones that crowd towards Γ. There the three- and four-phonon rates are interpolated, with the three-phonon ones near Γ calculated on meshes two and four times as fine. For longer waves than were calculated, both are taken to fall as the square of the frequency. What the full solution of the Boltzmann equation adds to the relaxation times' result was taken from a mesh of 9,261 wavevectors, and the tunnelling between branches was added."], "known_error": "This method missed our pass mark against measurements at 300 K. For 11 impurities that give few free carriers, r²SCAN's added thermal resistivity is typically off by a factor of 1.6, either way, where the mark was 1.5. The worst three are off by 2.5 to 3, and the conductivity itself typically by 22%. Of 21 pairs of their samples that differ clearly, 15 are in the right order. A twelfth impurity gave no result. It's much worse for dopants that give free carriers. For five in Si, 3C-SiC and GaN, the measured added resistivity is typically four times r²SCAN's, and can be far more, probably because the carriers' own scattering is left out. So these values aren't those of a crystal with that many free carriers. The change in the force constants is cut off beyond the nearest atoms, in every method alike. Against r²SCAN's own forces for a frozen sound wave, on ten dopants, that put the bonds' part of the scattering off by about 10% in the middle of the acoustic band, and by a typical factor of 1.5 (2.7 at worst) at the lowest frequencies tested, either way. Against published calculations of 12 defects, r²SCAN's added resistivity is within 40% for nine. For three shallow dopants it's about two to four times smaller than theirs, which we haven't explained."}, "results": {"r²SCAN": {"mean_conductivity_at_300_K_without_free_carriers_W_per_m_K": {"pure": 477, "1e17 per cm³": 472, "1e18 per cm³": 450, "1e19 per cm³": 347, "1e20 per cm³": 136, "1e21 per cm³": 30.3}, "defects_per_cm3_that_lower_it_by": {"a tenth": 2.2e+18, "half": 3.3e+19}, "with_1e20_defects_per_cm3": {"fall_at_300_K_percent": 71, "added_thermal_resistivity_at_300_K_m_K_per_kW": 5.2, "conductivity_at_300_K_with_part_of_the_scattering_W_per_m_K": {"the change of mass alone": 163, "the change of the bonds alone": 185}, "other_conductivities_W_per_m_K": {"at 200 K": {"pure": 921, "with_defects": 166}, "at 400 K": {"pure": 317, "with_defects": 117}, "at 600 K": {"pure": 190, "with_defects": 90.8}, "with boundaries that limit free paths to 20 nm, at 300 K": {"pure": 37.9, "with_defects": 26.0}, "with boundaries that limit free paths to 100 nm, at 300 K": {"pure": 115, "with_defects": 54.2}, "with boundaries that limit free paths to 1000 nm, at 300 K": {"pure": 282, "with_defects": 89.4}}, "below_which_half_of_the_heat_is_carried_by_relaxation_times_at_300_K": {"frequency_THz": {"pure": 5.7}, "free_path_nm": {"pure": 470}}, "mean_scattering_rates_of_phonons_at_300_K_per_ns": {"2 THz": {"by_their_mass_alone": 1.8, "in_the_pure_crystal": 1.9}, "3 THz": {"by_their_mass_alone": 17, "in_the_pure_crystal": 9.2}, "4 THz": {"in_the_pure_crystal": 8.1}, "6 THz": {"by_their_mass_alone": 230, "in_the_pure_crystal": 25}, "8 THz": {"by_their_mass_alone": 76, "in_the_pure_crystal": 28}, "12 THz": {"by_their_mass_alone": 76, "in_the_pure_crystal": 100}}}, "lowest_resonance": {"frequency_THz": 2.2}, "the_guest's_neighbours": [{"to": "4 Si", "distance_Å": 2.73, "stretching_constant_eV_per_Å2": 7.7}], "C's_neighbours_in_the_pure_crystal": [{"to": "4 Si", "distance_Å": 1.89, "stretching_constant_eV_per_Å2": 10.0}], "principal_stiffnesses_against_moving_that_atom_alone_eV_per_Å2": {"Ba": [9.6, 9.6, 9.6], "C in the pure crystal": [25.4, 25.4, 25.4]}}, "HSE06": {"mean_conductivity_at_300_K_without_free_carriers_W_per_m_K": {"pure": 517, "1e17 per cm³": 511, "1e18 per cm³": 485, "1e19 per cm³": 368, "1e20 per cm³": 139, "1e21 per cm³": 30.6}, "defects_per_cm3_that_lower_it_by": {"a tenth": 2e+18, "half": 3e+19}, "with_1e20_defects_per_cm3": {"fall_at_300_K_percent": 73, "added_thermal_resistivity_at_300_K_m_K_per_kW": 5.3, "conductivity_at_300_K_with_part_of_the_scattering_W_per_m_K": {"the change of mass alone": 169, "the change of the bonds alone": 187}, "other_conductivities_W_per_m_K": {"at 200 K": {"pure": 986, "with_defects": 167}, "at 400 K": {"pure": 344, "with_defects": 120}, "at 600 K": {"pure": 207, "with_defects": 94.2}, "with boundaries that limit free paths to 20 nm, at 300 K": {"pure": 39.1, "with_defects": 26.6}, "with boundaries that limit free paths to 100 nm, at 300 K": {"pure": 121, "with_defects": 55.4}, "with boundaries that limit free paths to 1000 nm, at 300 K": {"pure": 305, "with_defects": 91.6}}, "below_which_half_of_the_heat_is_carried_by_relaxation_times_at_300_K": {"frequency_THz": {"pure": 5.8}, "free_path_nm": {"pure": 510}}, "mean_scattering_rates_of_phonons_at_300_K_per_ns": {"2 THz": {"by_their_mass_alone": 1.8, "in_the_pure_crystal": 1.9}, "3 THz": {"by_their_mass_alone": 17, "in_the_pure_crystal": 8.5}, "4 THz": {"by_their_mass_alone": 160, "in_the_pure_crystal": 7.4}, "6 THz": {"by_their_mass_alone": 230}, "8 THz": {"by_their_mass_alone": 76, "in_the_pure_crystal": 28}, "12 THz": {"by_their_mass_alone": 75, "in_the_pure_crystal": 91}}}, "lowest_resonance": {"frequency_THz": 2.2}, "the_guest's_neighbours": [{"to": "4 Si", "distance_Å": 2.7, "stretching_constant_eV_per_Å2": 8.3}], "C's_neighbours_in_the_pure_crystal": [{"to": "4 Si", "distance_Å": 1.88, "stretching_constant_eV_per_Å2": 10.5}], "principal_stiffnesses_against_moving_that_atom_alone_eV_per_Å2": {"Ba": [9.8, 9.8, 9.8], "C in the pure crystal": [26.1, 26.1, 26.1]}}, "PBEsol": {"mean_conductivity_at_300_K_without_free_carriers_W_per_m_K": {"pure": 463, "1e17 per cm³": 457, "1e18 per cm³": 436, "1e19 per cm³": 337, "1e20 per cm³": 130, "1e21 per cm³": 28.7}, "defects_per_cm3_that_lower_it_by": {"a tenth": 2.2e+18, "half": 3.2e+19}, "with_1e20_defects_per_cm3": {"fall_at_300_K_percent": 72, "added_thermal_resistivity_at_300_K_m_K_per_kW": 5.5, "conductivity_at_300_K_with_part_of_the_scattering_W_per_m_K": {"the change of mass alone": 155, "the change of the bonds alone": 168}, "other_conductivities_W_per_m_K": {"at 200 K": {"pure": 892, "with_defects": 158}, "at 400 K": {"pure": 306, "with_defects": 111}, "at 600 K": {"pure": 182, "with_defects": 86.3}, "with boundaries that limit free paths to 20 nm, at 300 K": {"pure": 37.5, "with_defects": 25.5}, "with boundaries that limit free paths to 100 nm, at 300 K": {"pure": 113, "with_defects": 52.8}, "with boundaries that limit free paths to 1000 nm, at 300 K": {"pure": 279, "with_defects": 87.7}}, "below_which_half_of_the_heat_is_carried_by_relaxation_times_at_300_K": {"frequency_THz": {"pure": 5.5}, "free_path_nm": {"pure": 510}}, "mean_scattering_rates_of_phonons_at_300_K_per_ns": {"2 THz": {"by_their_mass_alone": 2.2, "in_the_pure_crystal": 2.6}, "3 THz": {"in_the_pure_crystal": 8.7}, "4 THz": {"by_their_mass_alone": 250, "in_the_pure_crystal": 7.2}, "6 THz": {"in_the_pure_crystal": 25}, "8 THz": {"by_their_mass_alone": 72, "in_the_pure_crystal": 32}, "12 THz": {"in_the_pure_crystal": 100}}}, "lowest_resonance": {"frequency_THz": 2.0}, "the_guest's_neighbours": [{"to": "4 Si", "distance_Å": 2.71, "stretching_constant_eV_per_Å2": 7.8}], "C's_neighbours_in_the_pure_crystal": [{"to": "4 Si", "distance_Å": 1.89, "stretching_constant_eV_per_Å2": 10.1}], "principal_stiffnesses_against_moving_that_atom_alone_eV_per_Å2": {"Ba": [8.9, 8.9, 8.9], "C in the pure crystal": [24.3, 24.3, 24.3]}}}, "structure": {"host": {"cell_in_Å": {"r²SCAN": {"a": 4.354}, "HSE06": {"a": 4.344}, "PBEsol": {"a": 4.358}}, "sites_in_r²SCAN": [["Si", "4a", 0.0, 0.0, 0.0], ["C", "4c", 0.25, 0.25, 0.25]], "starting_structure": "a measured one from the Crystallography Open Database"}, "the_guest's_place_in_r²SCAN_as_fractions_of_the_cell": [0.25, 0.25, 0.25], "nearby_atoms_in_r²SCAN_in_Å_from_the_guest_with_x_along_a_and_y_in_the_plane_of_a_and_b": [["Ba", 0.0, 0.0, 0.0], ["Si", -1.58, -1.58, -1.58], ["Si", 1.58, 1.58, -1.58], ["Si", 1.58, -1.58, 1.58], ["Si", -1.58, 1.58, 1.58], ["C", 2.2, 2.2, 0.02], ["C", -2.2, -2.2, 0.02], ["C", -2.2, 0.02, -2.2], ["C", -0.02, 2.2, -2.2], ["C", 2.2, 0.02, 2.2], ["C", -0.02, -2.2, 2.2], ["C", 2.2, -2.2, -0.02], ["C", 0.02, -2.2, -2.2], ["C", 2.2, -0.02, -2.2], ["C", -2.2, 2.2, -0.02], ["C", -2.2, -0.02, 2.2], ["C", 0.02, 2.2, 2.2]]}, "notes": {"on all the methods": ["These values are for this defect alone, spread at random, with no clusters or precipitates. The higher concentrations may be far more than the crystal can dissolve.", "A charged defect comes with free carriers or with other defects that balance its charge, and their own scattering is left out, as is any heat that carriers conduct. For a shallow dopant, the free carriers can scatter more than the dopant does.", "The charge's pull on the ions is included only within the supercell. In 16 tests in r²SCAN, carrying it on to 11 Å by Coulomb's law typically raised the added resistivity by about 10% (from −4 to +21%), so it's probably a little low here, unless other charges screen that pull. The rates at the lowest frequencies typically rose by half, and at most nearly threefold, while some others fell. In 56 more tests it moved the lowest resonance by over 10% in about a tenth, and at most by a factor of two.", "Spin–orbit coupling is left out.", "In r²SCAN, the added resistivity at 1e20 per cm³ changes by 8.3% without the finest mesh of wavevectors, by relaxation times.", "In the small supercell, one k-point leaves a force of up to 0.14 eV/Å in r²SCAN on the structure that was relaxed with several. So the defect feels its periodic images strongly there, and the other methods' differences from r²SCAN are less sure.", "The pure crystal's own force constants and scattering rates were calculated once beforehand, in 93 core-hours, which the runs below leave out.", "VASP prints its BRMIX warning once in a charged cell's first, rough run, since that starts from neutral atoms' density. That one is harmless."], "on r²SCAN": ["Left free, it lost some of the symmetry of r²SCAN's structure in the small supercell, but gained only 4 meV by that. The single k-point lacks that symmetry too and is the likely cause, so it was relaxed again with the symmetry held, and that is the structure used."], "on HSE06": ["Left free, it lost some of the symmetry of r²SCAN's structure in the small supercell, but gained under 1 meV by that. The single k-point lacks that symmetry too and is the likely cause, so it was relaxed again with the symmetry held, and that is the structure used."]}, "run_times": ["r²SCAN relaxation in VASP, 3 runs (64 to 216 atoms): 390 to 854 s each on 32 vCPUs (AMD EPYC, Intel Xeon).", "r²SCAN relaxation in VASP (64 atoms): 51 s on 16 vCPUs (Intel Xeon).", "r²SCAN force constants in VASP (64 atoms): 477 s on 16 vCPUs (Intel Xeon).", "the change in the force constants, and the supercell's stability, 4 runs: 1 to 2 s each on 4 vCPUs (AMD EPYC, Intel Xeon).", "r²SCAN force constants in VASP, 3 runs (216 atoms): 938 to 1,584 s each on 32 vCPUs (AMD EPYC).", "the T-matrix, and the Boltzmann equation in phono3py, 3 runs: 273 to 302 s each on 16 vCPUs (AMD EPYC, Intel Xeon).", "the scattering's phase shifts, for any resonances, 3 runs: 57 to 98 s each on 16 vCPUs (AMD EPYC).", "HSE06 relaxation in VASP, 2 runs (64 atoms): 223 to 277 s each on 16 vCPUs (AMD EPYC).", "HSE06 force constants in VASP (64 atoms): 1,266 s on 16 vCPUs (AMD EPYC).", "PBEsol relaxation in VASP (64 atoms): 82 s on 16 vCPUs (AMD EPYC).", "PBEsol force constants in VASP (64 atoms): 153 s on 16 vCPUs (Intel Xeon)."]}